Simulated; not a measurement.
{"formula": "Ta4Nb2Ga3C3", "space_group": "C2/c", "property": "electric field gradients and quadrupole couplings", "method": {"name": "r²SCAN", "program": "dft", "known_error": "In our tests on 74 crystals, 83 quadrupole couplings of various elements lay typically 10% from the measured ones, and within 25% four times in five, though small ones can be far off."}, "notes": ["The gradients are for atoms at rest. Vzz is the tensor's principal value of largest size. A coupling is the size of eQVzz/h, for the isotope's tabulated quadrupole moment Q (Stone, IAEA, INDC(NDS)-0833, 2021). A site's number counts its element's sites in the structure's order.", "Spin–orbit coupling is left out, which can move the gradients at and beside Ta. In our tests it moved some heavy elements' by next to nothing, and Bi's in Bi₂Se₃ by over half."], "caution": "Some of these results are doubtful; see the notes after them.", "values": {"sites": {"Ta1": {"Vzz_1e21_V_per_m2": 8.66, "asymmetry": 0.08, "isotope": "181Ta", "quadrupole_coupling_size_MHz": 664, "highest_NQR_line_MHz": 142}, "Ta2": {"Vzz_1e21_V_per_m2": 8.65, "asymmetry": 0.09, "isotope": "181Ta", "quadrupole_coupling_size_MHz": 663, "highest_NQR_line_MHz": 142}, "Nb": {"Vzz_1e21_V_per_m2": 3.55, "asymmetry": 0.1, "isotope": "93Nb", "quadrupole_coupling_size_MHz": 27.5, "highest_NQR_line_MHz": 4.57}, "Ga1": {"Vzz_1e21_V_per_m2": -13.2, "asymmetry": 0.06, "Vzz_axis": "at 39° to its shortest bond (to Ta)", "isotope": "69Ga", "quadrupole_coupling_size_MHz": 54.5, "highest_NQR_line_MHz": 27.3}, "Ga2": {"Vzz_1e21_V_per_m2": -13.1, "asymmetry": 0.06, "Vzz_axis": "at 39° to its shortest bond (to Ta)", "isotope": "69Ga", "quadrupole_coupling_size_MHz": 54.2, "highest_NQR_line_MHz": 27.1}, "C1": {"Vzz_1e21_V_per_m2": 0.26, "asymmetry": 0.51}, "C2": {"Vzz_1e21_V_per_m2": 0.16, "asymmetry": 0.9}}}, "structure": {"cell": {"a": 9.354, "b": 5.401, "c": 13.907, "beta": 102.95}, "sites": [["Ta", "8f", 0.1133, 0.0848, 0.0899], ["Ta", "8f", 0.2208, 0.0826, 0.41], ["Nb", "8f", 0.052, 0.4174, 0.9083], ["Ga", "4e", 0, 0.9221, 0.25], ["Ga", "8f", 0.1694, 0.414, 0.2503], ["C", "4c", 0.25, 0.25, 0], ["C", "8f", 0.0842, 0.2475, 0.5]], "relaxed_in": "r²SCAN", "starting_structure": "a calculated one from the Open Quantum Materials Database"}, "ground_state": {"method": "r²SCAN", "program": "dft", "energy_above_hull_meV_per_atom": 6, "magnetic_order": "none"}, "notes_on_the_results": {"notes": ["By Löwdin's projections, Ga1's p orbital along the axis of Vzz holds 1.00 electrons, and the two across it 0.65 each on average; Ga2's p orbital along the axis of Vzz holds 1.00 electrons, and the two across it 0.66 each on average. These counts move charge from anions to cations, so they compare only between sites with like neighbours, and to about 0.03 electron. In our tests such counts followed large changes of a gradient, but not always those of about 10%.", "At Ta1, Ta2, Nb, C1 and C2, a coarser mesh of k-points may change the gradient by up to a quarter, or by 0.04 × 10²¹ V/m² where it is small.", "Where the asymmetry is near 1, Vzz's sign and axis say little."]}, "run_times": {"this_property": ["r²SCAN single point with electric field gradients, 2 runs (24 atoms): 16 s (300 k-points) and 57 s (576 k-points) on 16 vCPUs.", "r²SCAN single point (24 atoms, 300 k-points): 23 s on 16 vCPUs (AMD EPYC).", "Together these used 26 vCPU-minutes."]}}